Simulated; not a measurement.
{"formula": "Sr5VN5", "space_group": "Pbcm", "property": "electric field gradients and quadrupole couplings", "method": {"name": "r²SCAN", "program": "dft", "known_error": "In our tests on 74 crystals, 83 quadrupole couplings of various elements lay typically 10% from the measured ones, and within 25% four times in five, though small ones can be far off."}, "notes": ["The gradients are for atoms at rest. Vzz is the tensor's principal value of largest size. A coupling is the size of eQVzz/h, for the isotope's tabulated quadrupole moment Q (Stone, IAEA, INDC(NDS)-0833, 2021). A site's number counts its element's sites in the structure's order.", "The remaining notes are on the crystal's structure and ground state.", "The gap in r²SCAN is typically 20 to 30% too narrow, by our tests."], "caution": "Some of these results are doubtful; see the notes after them.", "structure": {"cell": {"a": 6.363, "b": 17.513, "c": 7.157}, "sites": [["Sr", "4c", 0.0497, 0.25, 0], ["Sr", "4d", 0.1906, 0.0805, 0.25], ["Sr", "4d", 0.4897, 0.7365, 0.25], ["Sr", "8e", 0.2812, 0.5716, 0.009], ["V", "4d", 0.2965, 0.4076, 0.25], ["N", "4d", 0.0342, 0.451, 0.25], ["N", "4d", 0.1362, 0.6759, 0.25], ["N", "4d", 0.4841, 0.4852, 0.25], ["N", "8e", 0.3598, 0.1511, 0.5408]], "relaxed_in": "r²SCAN", "starting_structure": "a guess, made by putting other elements into another crystal's structure, and relaxing or resizing it with learned potentials"}, "values": {"sites": {"Sr1": {"Vzz_1e21_V_per_m2": 13.1, "asymmetry": 0.69, "isotope": "87Sr", "quadrupole_coupling_size_MHz": 96.7, "highest_NQR_line_MHz": 15.5}, "Sr2": {"Vzz_1e21_V_per_m2": -6.77, "asymmetry": 0.67, "isotope": "87Sr", "quadrupole_coupling_size_MHz": 49.9, "highest_NQR_line_MHz": 8.01}, "Sr3": {"Vzz_1e21_V_per_m2": 11.9, "asymmetry": 0.84, "isotope": "87Sr", "quadrupole_coupling_size_MHz": 87.7, "highest_NQR_line_MHz": 13.7}, "Sr4": {"Vzz_1e21_V_per_m2": 6.69, "asymmetry": 0.84, "isotope": "87Sr", "quadrupole_coupling_size_MHz": 49.4, "highest_NQR_line_MHz": 7.74}, "V": {"Vzz_1e21_V_per_m2": -2.63, "asymmetry": 0.31, "Vzz_axis": "at 87° to its shortest bond (to N)", "isotope": "51V", "quadrupole_coupling_size_MHz": 3.3, "highest_NQR_line_MHz": 0.701}, "N1": {"Vzz_1e21_V_per_m2": -2.79, "asymmetry": 0.18, "isotope": "14N", "quadrupole_coupling_size_MHz": 1.38, "highest_NQR_line_MHz": 1.09}, "N2": {"Vzz_1e21_V_per_m2": -1.17, "asymmetry": 0.9, "isotope": "14N", "quadrupole_coupling_size_MHz": 0.579, "highest_NQR_line_MHz": 0.564}, "N3": {"Vzz_1e21_V_per_m2": -0.37, "asymmetry": 0.84, "isotope": "14N", "quadrupole_coupling_size_MHz": 0.184, "highest_NQR_line_MHz": 0.177}, "N4": {"Vzz_1e21_V_per_m2": -0.84, "asymmetry": 0.7, "isotope": "14N", "quadrupole_coupling_size_MHz": 0.417, "highest_NQR_line_MHz": 0.386}}}, "ground_state": {"method": "r²SCAN", "program": "dft", "energy_above_hull_meV_per_atom": 0, "magnetic_order": "none"}, "notes_on_the_results": {"notes": ["By Löwdin's projections, V's d orbitals hold 3.51 electrons, and dxy + dx²−y² − (dxz + dyz)/2 − dz² is −0.03, with z along the axis of Vzz. These counts move charge from anions to cations, so they compare only between sites with like neighbours, and to about 0.03 electron. A positive imbalance makes Vzz more positive, but uneven p orbitals, which aren't counted, often outweigh it.", "Where the asymmetry is near 1, Vzz's sign and axis say little."]}, "run_times": {"this_property": ["r²SCAN single point with electric field gradients (44 atoms, 60 k-points): 23 s on 16 vCPUs (AMD EPYC).", "r²SCAN single point (44 atoms, 60 k-points): 43 s on 16 vCPUs (AMD EPYC).", "Together these used 18 vCPU-minutes."]}}